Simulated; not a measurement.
{"formula": "ThIrGa", "space_group": "P-62m", "property": "phonon spectrum", "method": {"name": "harmonic phonons by finite displacements in r²SCAN", "program": "The DFT code for the forces and phonopy 4.13 for the interpolation, with our own scripts for the force constants and sums", "known_error": "In our tests on crystals that r²SCAN makes metals without moments, the entropy at 298 K was typically 2% from the measured one and at worst 13% too low (13 crystals), the highest optical frequency at Γ, without any longitudinal shift, typically 4% and at worst 14% (14), and the zone's boundary wasn't tested."}, "notes": ["The force constants are from frozen waves at 6 distinct wavevectors, on a superlattice that is at least 14 Å across.", "The electrons are smeared by 0.15 eV, which weakens any anomaly that comes from the Fermi surface.", "The sums over the modes are given whether or not the crystal survives to each temperature, and leave out anharmonicity, thermal expansion and the electrons' part.", "The k-points can move a metal's low modes far: in our tests a denser mesh raised one by half in one metal, and made a large imaginary one real in another.", "An instability that the Fermi surface causes between the calculated wavevectors could be missed, as could a weak one to a uniform strain.", "The Debye temperature is that of a Debye spectrum with the same mean frequency, and can lie far from the usual one, which rests on the sound waves.", "The dispersion's lines are in the reciprocal axes of the conventional cell, and run from Γ up to the wave that doubles the primitive cell. A point with * is interpolated, which is least sure for the lowest branches, and can make a real mode imaginary.", "The vibrations are calculated without spin–orbit coupling, which can shift them with such heavy atoms."], "caution": "The crystal's structure or ground state is in some doubt; see the notes after the results.", "values": {"has_imaginary_modes": false, "highest_frequency_cm-1": 200, "optical_frequencies_at_gamma_cm-1": [78, 78, 82, 82, 84, 84, 85, 86, 90, 95, 95, 107, 108, 108, 114, 141, 141, 157, 157, 159, 167, 167, 186, 200], "frequencies_at_zone_boundary_cm-1": {"M": [47, 48, 51, 52, 60, 74, 79, 81, 91, 91, 92, 98, 102, 104, 105, 107, 112, 130, 134, 141, 143, 155, 160, 169, 170, 182, 199], "L": [64, 67, 68, 69, 72, 75, 79, 82, 86, 88, 88, 91, 97, 98, 112, 120, 124, 131, 135, 141, 141, 152, 156, 177, 180, 188, 195], "A": [66, 66, 68, 68, 73, 73, 80, 93, 93, 94, 94, 94, 96, 96, 115, 116, 126, 128, 128, 130, 139, 159, 159, 182, 182, 187, 189]}, "dispersion_cm-1": {"(ζ, 0, 0)": {"ζ = 0": [0, 0, 0, 78, 78, 82, 82, 84, 84, 85, 86, 90, 95, 95, 107, 108, 108, 114, 141, 141, 157, 157, 159, 167, 167, 186, 200], "ζ = 1/4*": [25, 27, 48, 66, 67, 71, 80, 80, 90, 91, 93, 96, 96, 101, 103, 110, 111, 119, 139, 142, 152, 156, 158, 168, 169, 184, 200], "ζ = 1/2": [47, 48, 51, 52, 60, 74, 79, 81, 91, 91, 92, 98, 102, 104, 105, 107, 112, 130, 134, 141, 143, 155, 160, 169, 170, 182, 199]}, "(ζ, ζ, 0)": {"ζ = 0": [0, 0, 0, 78, 78, 82, 82, 84, 84, 85, 86, 90, 95, 95, 107, 108, 108, 114, 141, 141, 157, 157, 159, 167, 167, 186, 200], "ζ = 1/3*": [49, 53, 53, 58, 58, 63, 83, 83, 88, 93, 96, 96, 101, 103, 103, 115, 120, 120, 139, 139, 140, 158, 158, 170, 170, 181, 199], "ζ = 1/2": [47, 48, 51, 52, 60, 74, 79, 81, 91, 91, 92, 98, 102, 104, 105, 107, 112, 130, 134, 141, 143, 155, 160, 169, 170, 182, 199]}, "(0, 0, ζ)": {"ζ = 0": [0, 0, 0, 78, 78, 82, 82, 84, 84, 85, 86, 90, 95, 95, 107, 108, 108, 114, 141, 141, 157, 157, 159, 167, 167, 186, 200], "ζ = 1/4": [40, 40, 74, 74, 79, 82, 82, 82, 89, 92, 92, 93, 93, 101, 101, 110, 116, 121, 134, 134, 145, 156, 156, 176, 176, 186, 198], "ζ = 1/2": [66, 66, 68, 68, 73, 73, 80, 93, 93, 94, 94, 94, 96, 96, 115, 116, 126, 128, 128, 130, 139, 159, 159, 182, 182, 187, 189]}}, "density_of_states": {"bin_width_cm-1": 20, "percent_of_modes": [0, 1, 6, 17, 23, 14, 12, 11, 7, 8, 0]}, "mean_frequency_cm-1": 112, "mean_frequency_by_element_cm-1": {"Th": 94, "Ir": 91, "Ga": 151}, "debye_temperature_of_the_mean_frequency_K": 215, "widest_gap_cm-1": 7, "branch_groups": [{"branches": 23, "range_cm-1": [0, 160], "kinetic_energy_percent": {"Th": 38, "Ir": 38, "Ga": 24}}, {"branches": 4, "range_cm-1": [167, 200], "kinetic_energy_percent": {"Ga": 87}}], "zero_point_energy_meV_per_atom": 20.8, "vibrational_free_energy_meV_per_atom": {"50 K": 20, "100 K": 13, "200 K": -13, "298 K": -52, "600 K": -215, "1000 K": -491}, "vibrational_entropy_J_per_K_mol_atoms": {"50 K": 6.4, "100 K": 17.7, "200 K": 32.9, "298 K": 42.5, "600 K": 59.7, "1000 K": 72.4}, "isochoric_heat_capacity_J_per_K_mol_atoms": {"50 K": 12.0, "100 K": 19.9, "200 K": 23.5, "298 K": 24.3, "600 K": 24.8, "1000 K": 24.9}, "isochoric_specific_heat_at_298_K_J_per_g_K": 0.147, "mean_on_site_force_constant_N_per_m": {"Th": 134, "Ir": 105, "Ga": 98}, "rms_displacement_along_one_axis_at_298_K_Å": {"Th": 0.073, "Ir": 0.081, "Ga": 0.082}, "rms_displacement_along_one_axis_at_0_K_Å": {"Th": 0.029, "Ir": 0.033, "Ga": 0.042}, "rms_displacement_by_axis_at_298_K_Å": {"Th": {"c": 0.073, "perpendicular to c": 0.073}, "Ir": {"c": 0.071, "perpendicular to c": 0.086}, "Ga": {"c": 0.075, "perpendicular to c": 0.086}}}, "structure": {"cell": {"a": 7.223, "c": 4.093}, "sites": [["Th", "3f", 0.416, 0, 0], ["Ir", "1a", 0, 0, 0], ["Ir", "2d", "1/3", "2/3", 0.5], ["Ga", "3g", 0.7677, 0, 0.5]], "relaxed_in": "r²SCAN", "starting_structure": "a calculated one from the Materials Project"}, "ground_state": {"method": "r²SCAN", "program": "dft", "energy_above_hull_meV_per_atom": 0, "magnetic_order": "none"}, "notes_on_the_results": {"notes": ["The zone's boundary is listed only where a wave doubles the cell. The softest mode there has 52% of its kinetic energy on Th and 43% on Ir, and moves the atoms mostly perpendicular to c.", "The remaining notes are on the crystal's structure and ground state.", "Learned potentials relaxed some other structures of this formula and put them higher, and DFT didn't calculate them, so one may still be lower."]}, "run_times": {"this_property": ["r²SCAN single point (9 atoms, 576 k-points): 58 s on 4 vCPUs (Intel Xeon).", "r²SCAN single point, 39 runs: from 43 s (9 atoms, 576 k-points) to 6.9 min (36 atoms, 144 k-points) on 16 vCPUs, summing to 1.7 h.", "phonopy, phonon spectrum and thermal properties from given force constants (9 atoms): 2 s on 4 vCPUs (AMD EPYC).", "phonopy, phonon density of states from given force constants (9 atoms): 2 s on 4 vCPUs (AMD EPYC).", "phonopy, phonon dispersion from given force constants (9 atoms): 2 s on 4 vCPUs (AMD EPYC).", "Together these used 28 vCPU-hours."]}}